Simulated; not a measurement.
{"formula": "Ca3TiTa3N8", "space_group": "R-3m", "property": "optical response and colour of a metal", "method": {"name": "r²SCAN", "program": "dft", "known_error": "In our tests on 21 metals, its reflectance near 633 nm missed the measured one by 4 percentage points in the median, but by 19 to 28 in copper, TiN and AuAl₂, and in an earlier test by 38 in VN."}, "notes": ["The spectrum is that of independent particles, without local fields or spin–orbit coupling. The free electrons' damping isn't calculated, but taken as 0.1 eV. The transitions between bands are smeared by 0.1 eV, and their lifetimes, which would smooth peaks and dips, are left out.", "A reflectance is a flat surface's at normal incidence, and the colour is that of its mirror reflection in daylight. They and ε are means over polarisations. The film is free-standing and has that mean ε, and the sunlight is AM1.5G. The sphere is far smaller than the wavelength, and a value for a range is a mean over photon energy.", "The lowest plasmon is taken as the first energy at which ε₁ rises through zero with an ε₂ under 2, or under 5 if that zero is sharp. The strongest peak of energy loss can lie far higher."], "values": {"unscreened_plasma_energy_of_free_electrons_eV": 3.09, "least_unscreened_plasma_energy_over_polarisations_eV": 2.86, "polarisation_of_plasmon_and_onset": "across c", "lowest_plasmon_eV": 1.18, "interband_onset_eV": null, "width_of_clear_window_above_plasmon_eV": 0.91, "reflectance_percent": {"450 nm": 34, "550 nm": 29, "633 nm": 23, "650 nm": 22}, "permittivity_at_633_nm": {"ε1": 8.1, "ε2": 0.64}, "interband_ε2": {"0.5 eV": 12, "0.75 eV": 2.3, "1 eV": 2.3, "1.25 eV": 0.37, "1.5 eV": 0.17, "2 eV": 0.54, "3 eV": 9.3, "5 eV": 4.7}, "colour_CIELAB": {"L*": 60, "a*": -5, "b*": -7, "C*": 8}, "sunlight_absorbed_by_an_opaque_piece_percent": 68, "daylight_through_a_10_nm_film_percent": 63, "width_of_hyperbolic_range_eV": 0.0, "absorption_of_a_small_sphere_in_water_um2_per_um3": {"400 to 700 nm": 6.0, "700 to 1350 nm": 11}, "mean_interband_ε2_from_800_to_2500_nm": 2.3}, "structure": {"cell": {"a": 6.22, "c": 16.745}, "sites": [["Ca", "9d", 0.5, 0, 0.5], ["Ti", "3a", 0, 0, 0], ["Ta", "9e", 0.5, 0, 0], ["N", "6c", 0, 0, 0.2622], ["N", "18h", 0.1657, 0.8343, 0.0657]], "relaxed_in": "r²SCAN", "starting_structure": "a calculated one from the Alexandria database"}, "ground_state": {"method": "r²SCAN", "program": "dft", "energy_above_hull_meV_per_atom": 41, "magnetic_order": "none"}, "notes_on_the_results": {"notes": ["The free electrons' plasma energy is 3.09 eV (3.2 across c and 2.9 along c). The plasmon is given for light polarised across c, where the crystal conducts best. With the transitions between bands, the lowest plasmon lies at 1.18 eV, where that polarisation's ε₁ rises through zero and ε₂, with the free electrons' part, is 1.2. By axis, the lowest plasmons are: 1.18 eV across c and 1.22 eV along c.", "Up to 8 eV, the mean ε₂ of the transitions between bands has local peaks of 19 at 0.4 eV and 9.6 at 3.2 eV. For light polarised across c, the ε₂ of the transitions between bands is already over 1 at 0.3 eV, the lowest energy that is looked at, so no onset is given. But it falls under 1 higher up. Counting only energies below 5 eV, it stays there longest from 1.13 eV, and that stretch ends at 2.09 eV. It stays under 1 from the plasmon up to 2.09 eV, which is a clear window of 0.91 eV.", "At 633 nm, depending on the polarisation, it reflects 26% across c and 17% along c, a contrast of 9 points.", "Between 0.5 and 5 eV, a small sphere of it in water absorbs with its most prominent peak at 1.06 eV, where its cross-section for each volume is 41 μm² per μm³ and ε is −2.4 + 2.0i for the polarisation that absorbs most. The sphere's plasmon needs ε₁ near −3.5 and a small ε₂."]}, "run_times": {"this_property": ["r²SCAN single point with independent-particle optics (15 atoms, 7×7×7 k-mesh, 158 bands, k·p interpolation between the k-points): 96 s on 4 vCPUs (AMD EPYC)."]}}